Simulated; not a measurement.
{"formula": "Sc4CP", "space_group": "C2/c", "property": "plasma frequency and Fermi velocity", "method": {"name": "r²SCAN", "program": "The DFT code and BoltzTraP2 26.3.1", "known_error": "In our tests on 28 metals, its plasma frequencies missed the measured ones by 13% in the median and were mostly too high, most of all in the magnets Fe and FeSn, at 1.7 and 2.6 times the measured."}, "notes": ["BoltzTraP2 interpolated the bands from 707 irreducible k-points. The sums over the Fermi surface are at 300 K, without spin–orbit coupling. The plasma frequency is Drude's, unscreened. All electrons are taken to have one mean free path λ, which isn't calculated. Correlations that make electrons heavier are left out.", "These are the figures of the magnetic order that is given, and can change much with that order."], "caution": "The crystal's structure or ground state is in some doubt; see the notes after the results.", "values": {"plasma_frequency_eV": 1.7, "rms_fermi_velocity_1e5_m_per_s": 1.94, "resistivity_times_mean_free_path_1e-16_ohm_m2": 35.5, "lowest_plasma_frequency_eV": 1.26, "highest_plasma_frequency_eV": 1.93, "resistivity_times_mean_free_path_along_best_axis_1e-16_ohm_m2": 27.7, "resistivity_times_mean_free_path_along_worst_axis_1e-16_ohm_m2": 60.8, "spin_polarisation_of_current_percent": 32}, "structure": {"cell": {"a": 7.173, "b": 13.393, "c": 5.941, "beta": 124.91}, "sites": [["Sc", "8f", 0.1934, 0.1911, 0.2163], ["Sc", "8f", 0.2259, 0.0537, 0.7187], ["C", "4e", 0, 0.0645, 0.25], ["P", "4e", 0, 0.5837, 0.25]], "relaxed_in": "r²SCAN", "starting_structure": "a calculated one from the Alexandria database"}, "ground_state": {"method": "r²SCAN", "program": "dft", "energy_above_hull_meV_per_atom": 90, "magnetic_order": "ferromagnetic", "kind_of_order_is_decided_in_this_method": false}, "notes_on_the_results": {"notes": ["The plasma frequency is 1.93 eV at 4° from a, 1.83 at 4° from the normal to the ab plane and 1.26 along b, with a root mean square of 1.70.", "The resistivity times λ is 27.7 × 10⁻¹⁶ Ω m² at 7° from a, 31.2 at 7° from the normal to the ab plane and 60.8 along b, with a harmonic mean of 35.5.", "The mean plasma frequency is 1.38 eV for the majority spin and 0.99 eV for the minority spin, which add in squares. In these sums the two spins have 0.37 and 0.20 states per eV and atom, with root-mean-square velocities of 1.97 and 1.90 × 10⁵ m/s. With one relaxation time, the current's spin polarisation is 32%, in favour of the majority spin.", "The remaining notes are on the crystal's structure and ground state.", "The magnetic order is undecided, since the lowest states are too close to rank with confidence. DFT often gives a metal weak moments that the real one lacks, so this one's may not be real."]}, "run_times": {"this_property": ["r²SCAN single point with band energies, 5 runs (12 atoms, 384 k-points, spin-polarised): from 49 s (bands at 707 k-points) to 90 s (bands at 320 k-points) on 16 vCPUs, summing to 5.9 min.", "BoltzTraP2, band interpolation and Boltzmann transport, 3 runs (12 atoms, 12 bands): from 5 s (104 irreducible k-points) to 8 s (707 irreducible k-points) on 4 vCPUs (AMD EPYC), summing to 18 s.", "Together these used 95 vCPU-minutes."]}}